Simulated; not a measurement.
{"formula": "PdInSn3", "space_group": "C2/m", "property": "relaxed structure and formation energy", "method": {"name": "r²SCAN", "program": "dft", "known_error": "On alloys and other crystals with few anions or none in our tests, it missed measured formation enthalpies by 0.05 eV per atom and volumes by 1.5% on average. Its competing phases and elements may have used any of our builds. Put on one zero, their energies agreed within 0.13 meV per atom in nine of ten, but about one magnetic run in fifty ended in another state."}, "notes": ["A learned potential took the relaxation's first steps, and DFT finished it. No distortion of lower symmetry was looked for, except any that an order of spins or orbitals brings, so the crystal may be unstable against one.", "The values with spin–orbit coupling rest on a further run, with no atom moved. All the others leave it out.", "The hull is built from a list of measured and predicted phases of these elements, in the same method. Most of those were relaxed by a learned potential and then loosely by DFT, which in a few left the potential's cell as it was.", "In our tests the cohesive energies of 22 transition metals missed by 0.4 eV per atom on average, and a compound carries its elements' errors in proportion.", "The states at the Fermi level are averaged over about 0.1 eV.", "A label such as Sn1 counts that element's sites, in the structure's order.", "The formation energy is relative to fcc Pd (ferromagnetic in r²SCAN, unlike the real metal; the moments lower that metal by about 10 meV per Pd atom), tetragonal In and grey Sn.", "Our list of phases has no other structure of this formula, so none was compared.", "r²SCAN puts grey tin, the reference for Sn, about 0.1 eV per atom too far below white tin, the metal (against the real difference in Mehl et al., arXiv:2010.07168). So a metal's formation energy can be about 0.1 eV too high for each Sn atom, as our fit to measured intermetallics also finds, with a wide scatter. That changes its energy above the hull only where elemental Sn is a competing phase."], "values": {"formation_energy_eV_per_atom": -0.12, "energy_above_hull_meV_per_atom": 143, "cohesive_energy_eV_per_atom": 3.38, "band_gap_eV": 0.0, "states_at_fermi_level_per_eV_per_atom": 0.29, "unenhanced_sommerfeld_coefficient_mJ_per_K2_per_mol_of_atoms": 0.69, "density_g_per_cm3": 7.79, "volume_Å3_per_atom": 24.63, "magnetic_order": "none", "formation_energy_with_spin_orbit_eV_per_atom": -0.116, "band_gap_with_spin_orbit_eV": 0.0, "states_at_fermi_level_with_spin_orbit_per_eV_per_atom": 0.29, "dimensions_of_bonding": 3, "is_polar": false, "nearest_neighbours_Å": {"Pd–Sn": 2.72, "Pd–In": 2.73}, "neighbours": {"Pd": "6 Sn at 2.72 to 2.87 Å and 2 In at 2.73 and 2.88 Å", "In": "2 Pd at 2.73 and 2.88 Å, 1 In at 3.02 Å and 5 Sn (2 at 3.07 and 3 at 3.34 Å)", "Sn1": "2 Pd at 2.74 and 2.87 Å, 5 Sn (2 at 3.11, 1 at 3.25 and 2 at 3.44 Å) and 1 In at 3.34 Å", "Sn2": "2 Pd at 2.72 and 2.86 Å, 2 In at 3.07 and 3.34 Å and 4 Sn at 3.11 to 3.44 Å"}, "lowest_mixture_of_other_formulas": [{"formula": "PdInSn", "space_group": "F-43m", "share_of_atoms": 0.6, "formation_energy_eV_per_atom": -0.438, "structure_is_from": "Alexandria"}, {"formula": "Sn", "share_of_atoms": 0.4}], "energy_above_that_mixture_meV_per_atom": 143}, "structure": {"cell": {"a": 10.745, "b": 8.63, "c": 6.594, "beta": 126.35}, "sites": [["Pd", "4i", 0.2422, 0, 0.371], ["In", "4i", 0.451, 0, 0.2331], ["Sn", "4i", 0.0657, 0, 0.833], ["Sn", "8j", 0.2252, 0.3044, 0.2498]], "relaxed_in": "r²SCAN", "before_relaxation": {"source": "a calculated one from the Alexandria database", "space_group": "C2/m", "cell": {"a": 10.849, "b": 8.709, "c": 6.653, "beta": 126.58}, "sites": [["Pd", "4i", 0.2447, 0, 0.3732], ["In", "4i", 0.4493, 0, 0.2301], ["Sn", "4i", 0.0622, 0, 0.8292], ["Sn", "8j", 0.2278, 0.3037, 0.2516]]}}, "notes_on_the_results": {"notes": ["No moments survive from a start with parallel spins.", "Its electrons could fill whole bands, but these overlap the next by at least 1.40 eV."]}, "run_times": {"relaxation_and_ground_state": ["The learned potential PET-MAD, first guess at the structure, which DFT may not use (10 atoms): 14 s on 4 vCPUs (Intel Xeon).", "r²SCAN single point, 2 runs (10 atoms): 9 s (45 k-points, spin-polarised) and 14 s (150 k-points, light settings) on 4 vCPUs (AMD EPYC).", "r²SCAN single point, 2 runs (10 atoms): 8 s (150 k-points, spin-polarised, light settings) and 14 s (360 k-points) on 16 vCPUs (AMD EPYC).", "r²SCAN relaxation (10 atoms, 180 k-points, 7 steps): 20 s on 16 vCPUs (Intel Xeon).", "r²SCAN single point with band energies (10 atoms, 192 k-points, bands at 242 k-points): 14 s on 16 vCPUs (AMD EPYC).", "r²SCAN single point with density of states (10 atoms, 105 k-points, 840-point k-mesh for the density of states): 17 s on 16 vCPUs (AMD EPYC).", "r²SCAN+SOC single point with density of states (10 atoms, 105 k-points, 840-point k-mesh for the density of states): 45 s on 16 vCPUs (AMD EPYC).", "Together these used 34 vCPU-minutes."]}}